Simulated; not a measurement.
{"formula": "Fr2SiS3", "space_group": "C2/m", "property": "refractive index and optical absorption", "method": {"name": "r²SCAN+rVV10 by independent particles, moved to HSE06's gap, without excitons, local fields, phonons or spin–orbit coupling", "program": "dft", "known_error": "In our tests on 54 crystals with direct gaps over 1.2 eV, it missed the refractive index measured below the gap by 3% on average, while Abbe numbers were about a quarter too high, and absorption near the edge was often only half the measured."}, "notes": ["The onsets share the error of HSE06's gap. In our tests on 150 semiconductors to which it gave 1 to 4 eV, HSE06 missed the measured gap by 0.3 eV on average, and was up to about 1 eV too narrow in ionic ones.", "Coordinates of k are in the reciprocal axes of the conventional cell.", "The remaining notes are on the crystal's structure and ground state.", "Nearly all the compounds of Fr from which the hull is built are copies of like elements' compounds, so a missing competing phase is likelier than usual.", "The gap in r²SCAN+rVV10 is typically 20 to 30% too narrow, by our tests."], "values": {"refractive_index_at_long_wavelengths": 1.94, "electronic_permittivity": 3.75, "refractive_index_at_589_nm": 1.99, "refractive_index_at_589_nm_by_polarisation": {"along b": 1.93, "at 24° from a": 2.01, "at 59° from c": 2.03}, "birefringence_at_long_wavelengths": 0.087, "birefringence_at_589_nm": 0.102, "abbe_number": 25, "onset_of_direct_absorption_at_1_per_μm_eV": 4.32, "onset_above_band_gap_eV": 0.34, "onset_of_direct_absorption_at_10_per_μm_eV": 4.65, "direct_absorption_at_589_nm_per_μm": 0, "efficiency_of_an_ideal_solar_cell_0.5_μm_thick_by_direct_absorption_percent": 0.0}, "structure": {"cell": {"a": 13.791, "b": 7.249, "c": 9.989, "beta": 125.09}, "sites": [["Fr", "4i", 0.0765, 0, 0.3555], ["Fr", "4i", 0.2975, 0, 0.1865], ["Si", "4i", 0.3893, 0, 0.827], ["S", "4g", 0, 0.2776, 0], ["S", "4i", 0.222, 0, 0.781], ["S", "4i", 0.3922, 0, 0.6217]], "relaxed_in": "r²SCAN+rVV10", "starting_structure": "a guess, made by putting other elements into another crystal's structure, with its cell estimated from like compounds, by learned potentials and a fit to DFT's volumes"}, "ground_state": {"method": "r²SCAN+rVV10", "program": "dft", "energy_above_hull_meV_per_atom": 0, "magnetic_order": "none"}, "notes_on_the_results": {"notes": ["Every transition is moved up by 0.67 eV, which makes the least direct gap 4.01 eV, as in HSE06. The band gap in HSE06 is 3.98 eV, and without phonons nothing is absorbed between the two.", "The transition across r²SCAN+rVV10's least direct gap, at the zone-boundary point k = (1, 0, −0.5), is forbidden or nearly so: its Kane energy 2|p|²/m is under 0.01 eV. The first transition at that point whose mean Kane energy is 1 eV or more lies 0.98 eV higher.", "Direct absorption that is under 1 per μm, but can still matter in a thick piece, begins at the least direct gap of 4.01 eV.", "Some polarisation reaches 1 per μm at 4.27 eV, and at 4.60 eV all of them do, a spread of 0.32 eV. The first polarisation lies at 60° from a and the last along b, 90° apart.", "Up to 11 eV, the mean ε₂, smoothed by 0.1 eV, has a peak of 7.0 at 8.5 eV."]}, "run_times": {"this_property": ["HSE06 single point with band energies (12 atoms, 16 k-points, bands at 4 k-points): 24 s on 16 vCPUs (Intel Xeon).", "r²SCAN+rVV10 single point with independent-particle optics, 2 runs (12 atoms, 45 k-points): 86 s (1 k-point for the optics, 29 empty bands) and 12 min (71 empty bands, k·p interpolation between the k-points) on 4 vCPUs (Intel Xeon).", "Together these used 60 vCPU-minutes."]}}